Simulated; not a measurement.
{"formula": "CaCr(PO4)2", "space_group": "C2/m", "property": "effective masses", "method": {"name": "r²SCAN+U without spin–orbit coupling or phonons, as the bare bands' conductivity masses, averaged over each edge's carriers at 300 K", "program": "The DFT code and BoltzTraP2 26.3.1"}, "notes": ["A carrier's mass is the harmonic mean over directions.", "The distance to the next band is the least at one k-point, among the states within 0.1 eV of the edge.", "A density-of-states mass is that of one band with both spins which would hold as many carriers.", "The moments are held in their order, which a real crystal may have lost at 300 K. Another order, even of nearly the same energy, can halve or double a heavy mass.", "These masses can depend strongly on the U, and with the same U two codes differed by a quarter in one of our tests. Real carriers in such a crystal may hop as small polarons, which are left out.", "Coordinates of k are in the reciprocal axes of the conventional cell.", "The remaining notes are on the crystal's structure and ground state.", "r²SCAN+U can choose the wrong magnetic order, or give one to a crystal that really has none."], "caution": "Some of these results are doubtful; see the notes after them.", "values": {"electron_mass_mₑ": 1.4, "electron_masses_by_direction_mₑ": {"along a": 0.57, "along b": 5.1, "normal to the ab plane": 7.3}, "electron_density_of_states_mass_mₑ": 1.6, "effective_density_of_conduction_states_at_300_K_per_cm3": 4.9e+19, "conduction_bottom_at": "Γ", "distance_to_the_next_conduction_band_of_its_spin_eV": 2.89, "distance_to_the_conduction_bottom_of_the_other_spin_eV": 2.35, "hole_mass_mₑ": 4.8, "hole_masses_by_direction_mₑ": {"along b": 3.2, "along c": 4.3, "normal to the bc plane": 12}, "hole_density_of_states_mass_mₑ": 7.1, "effective_density_of_valence_states_at_300_K_per_cm3": 4.7e+20, "valence_top_at": "near k = (0, 0.49, 0.5)", "distance_to_the_next_valence_band_of_its_spin_eV": 0.2, "distance_to_the_valence_top_of_the_other_spin_eV": 0.2}, "structure": {"cell": {"a": 7.754, "b": 5.186, "c": 6.99, "beta": 93.07}, "sites": [["Ca", "2a", 0, 0, 0], ["Cr", "2c", 0, 0, 0.5], ["P", "4i", 0.3665, 0, 0.7227], ["O", "4i", 0.2345, 0, 0.5476], ["O", "4i", 0.292, 0, 0.9164], ["O", "8j", 0.0221, 0.2539, 0.2971]], "relaxed_in": "r²SCAN+U (U = 1 eV on Cr)", "starting_structure": "a calculated one from the Alexandria database"}, "ground_state": {"method": "r²SCAN+U", "program": "dft", "energy_above_hull_meV_per_atom": 13, "magnetic_order": "ferromagnetic", "kind_of_order_is_decided_in_this_method": false}, "notes_on_the_results": {"notes": ["HSE06 puts the valence top at zone-boundary point k = (0, 0, 0.5), so the holes' masses may differ from these.", "The gap of these bands, 0.27 eV, is well under HSE06's, 1.74, but HSE06 can overstate the gaps of such compounds, so either may be the nearer.", "The real crystal may be a metal, without these band edges.", "The remaining notes are on the crystal's structure and ground state.", "The magnetic order is undecided, since the lowest states are too close to rank with confidence.", "The gap depends on the order: in r²SCAN+U and on the same k-points, another state, with opposed spins and no net moment, has a gap that is 0.29 eV wider.", "In our tests on oxides of tetravalent or pentavalent Cr, so narrow a gap in r²SCAN with a U was typically a quarter of HSE06's. So it may be several times too narrow, though the only one that we could set against measurement was too wide."], "on_the_method": {"known_error": "We have no test on magnets or on bands as narrow as its holes', whose masses depend strongly on the functional and the U, and whose real carriers often hop as small polarons."}}, "run_times": {"this_property": ["r²SCAN+U single point with band energies, 6 runs (12 atoms, 288 k-points, spin-polarised): from 10 s (bands at 1 k-point) to 25 s (bands at 320 k-points) on 16 vCPUs (AMD EPYC), summing to 1.9 min.", "BoltzTraP2, band interpolation and Boltzmann transport (12 atoms, 5 bands, 631 irreducible k-points): 9 s on 4 vCPUs (Intel Xeon).", "Together these used 30 vCPU-minutes."]}}